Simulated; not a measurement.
{"property": "adsorption energy", "adsorbate": "C4F8", "adsorbate_name": "octafluorocyclobutane", "adsorbate_formula": "C4F8", "surface": "bare Pt(111)", "series": ["Adsorption of the fluorocarbons on bare Pt(111), changing the carbon frame", "Adsorption of C4F8 on the close-packed faces of bare metals, changing the metal"], "definition": "The energy of the slab with one adsorbate, less those of the relaxed clean slab and the free adsorbate, so that a negative one means binding. It has no zero-point, thermal or spin–orbit term.", "method": "Plane-wave PAW DFT, with a dipole correction and Gaussian smearing of 0.2 eV, extrapolated to none. r²SCAN+rVV10 relaxed the slabs at a cutoff of 570 eV with a Γ-centred 3×3 mesh. rev-vdW-DF2 and vdW-DF2 each relaxed the lowest structure and its references again, with no search of its own (so a looser form may be lower in it) and with the slab scaled to its own lattice, at 510 eV (570 for vdW-DF2). The free adsorbate is in a box, at Γ with 0.01 eV of smearing, relaxed from a conformer that the learned potential OrbMol chose. The DFT code's cutoffs are the middle of a smooth edge, and its single points have its search for lower electronic states. The slab's runs have no spin.", "slab": "The slab was cut from the bulk crystal, with 4 atomic layers. The lowest 2 are held at the bulk's places. Its cell has 64 Pt, and one adsorbate on one side, which is 0.94 per nm².", "search": "The learned potential PET-MAD with D3 and another learned potential proposed poses from 240 starts and 48 further moves. DFT took a few steps in 10 trials, and went on to relax 4. The search was for the whole molecule, and didn't look for its reactions, whose products may lie much lower. Starts were put in contact, so a barrier may lie between the gas and a structure here.", "known_errors": "Against 16 measured energies of NH₃ and small organic molecules on Cu, Ag, Au and Pt, r²SCAN+rVV10 failed our check. It missed them by 0.22 eV on average (31% of their mean), always binding too strongly, and changes between like cases by 0.22 eV (42%). The other methods' errors in the energies were 11% in rev-vdW-DF2, 34% in vdW-DF2 and 55% in RPBE (4 cases). None of those adsorbates had F. Against the RPA on its own structures, on Cu, Ru, Mo and TiN, r²SCAN+rVV10 bound molecules more strongly by 0.42 eV on average (44%, in 38 cases), and atoms and radicals by 0.45 eV (12%, in 17). rev-vdW-DF2 did so by 21% and 13%. In 70 random cases, two searches that were at least as thorough as this one differed by over 0.05 eV in five (by up to 1.2 eV, or about 50%), and in a sixth only one of them found a minimum with the molecule whole. So a lower structure is missed in a few per cent or more. In 25 cases, 1.3 to 2 times the area moved the energy by 0.02 eV on average (1%), and 0.19 at most. On ten metallic faces two more held layers moved CO's and O's energies by 0.06 eV on average (2%), and by 0.13 at most.", "notes": ["The energies here count from the unsheared slab, with the crystal's own stacking."], "adsorption_energy_eV": {"r²SCAN+rVV10": -0.48, "rev-vdW-DF2": -0.3, "vdW-DF2": -0.34}, "agreement": "The 3 functionals agree on the sign. They span 0.18 eV, or 38% of r²SCAN+rVV10's value.", "in_r²SCAN+rVV10": {"geometry": {"about": "A bond here is a distance within 0.4 Å of the sum of two covalent radii, or 0.3 Å with H.", "binding": "No atom of it is within bonding distance of the surface, and it has no ordinary hydrogen bond.", "pair_that_comes_nearest_to_a_bond_ang": {"adsorbate F to surface Pt": 3.2}, "height_of_its_lowest_F_over_the_outermost_Pt_ang": 3.07, "largest_move_in_the_slab_but_for_H_ang": {"Pt": 0.01}, "shortest_distance_to_its_periodic_images_ang": 7.4}, "parts_of_the_energy_eV": {"straining_the_slab": 0.0, "straining_the_adsorbate": 0.01, "joining_the_two_in_those_shapes": -0.49}, "rVV10's_term_within_the_whole_eV": -0.39, "bader_charges_e": {"net_on_the_adsorbate's_atoms": -0.06}, "dipole_of_the_free_adsorbate_debye": 0.0, "work_function_clean_and_covered_eV": [5.82, 5.65], "d_band_centre_of_the_clean_site_from_the_fermi_level_eV": {"Pt": -2.36}, "structure": {"about": "In Å, from the slab's nearest atom, with z along the outward normal.", "cell_ang": [[11.102, 0.0, 0.0], [-5.551, 9.615, 0.0], [0.0, 0.0, 28.0]], "adsorbate": ["F 0.57 -0.59 5.28", "C 0.47 0.16 4.18", "F 0.57 -0.61 3.09", "C 1.42 1.41 4.18", "F 2.18 1.52 5.27", "F 2.18 1.51 3.08", "C 0.17 2.37 4.18", "F 0.06 3.13 3.08", "F 0.06 3.12 5.27", "C -0.79 1.12 4.18", "F -1.55 1.02 5.27", "F -1.55 1.01 3.08"], "nearest_atoms_of_the_slab": ["Pt 0.00 0.00 0.00", "Pt 1.39 2.40 0.00", "Pt -1.39 2.41 0.00", "Pt -2.78 0.00 0.01", "Pt 2.78 0.00 0.01", "Pt 0.00 4.81 0.01", "Pt 1.39 -2.41 0.01", "Pt 4.16 2.40 0.01", "Pt -1.39 -2.40 0.01", "Pt -4.16 2.40 0.01"]}}, "as_the_other_functionals_relaxed_it": {"rev-vdW-DF2": {"lattice_longer_by_percent": 0.7, "distance_from_its_F_to_Pt_ang": 3.35}, "vdW-DF2": {"lattice_longer_by_percent": 4.9, "distance_from_its_F_to_Pt_ang": 3.36}}, "orbital_levels_from_the_vacuum_eV": {"about": "An empty level within 1.2 eV of the vacuum is left out.", "r²SCAN+rVV10": {"free_adsorbate": {"highest_filled": -8.22, "lowest_empty": -1.9}}}, "runs_below": "They are those on the slab with its adsorbate, and any that ran out of memory. The references' had like inputs, and are left out with their warnings. The first steps were stopped after six on purpose, which the DFT code can call a failure.", "run_times": ["relaxations with a learned potential, and not DFT (76 atoms): 16 s on one shared H100.", "search for poses with the learned potential PET-MAD-S 1.6.0 and D3 (76 atoms): 1,179 s on 16 vCPUs (AMD EPYC).", "r²SCAN+rVV10 first steps from several poses in the DFT code, 3 runs (76 atoms): 1,043 to 5,597 s each on 8 vCPUs (Intel Xeon).", "r²SCAN+rVV10 relaxation, 3 runs (76 atoms): 170 to 215 s each on 8 vCPUs (AMD EPYC).", "r²SCAN+rVV10 single point, 4 runs (76 atoms): 419 to 1,200 s each on 8 vCPUs (AMD EPYC, Intel Xeon).", "rev-vdW-DF2 relaxation (76 atoms): 858 s on 8 vCPUs (Intel Xeon).", "rev-vdW-DF2 single point (76 atoms): 142 s on 8 vCPUs (Intel Xeon).", "vdW-DF2 relaxation (76 atoms): 685 s on 8 vCPUs (AMD EPYC).", "vdW-DF2 single point (76 atoms): 83 s on 16 vCPUs (AMD EPYC)."]}